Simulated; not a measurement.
{"step": "MoO* → Mo* + O*", "face": "Mo(111)", "about": "Part of a network of reactions for the thermal atomic layer deposition of Mo on itself. The slab was cut from the crystal at rev-vdW-DF2's lattice (a = 3.149 Å), and is 9.7 Å thick, with its lowest 50% of atoms held. In rev-vdW-DF2 its surface energy is 8% above that of the lowest face that was tried, (110). In rev-vdW-DF2's tests of this slab with Cl, CO and an adatom, a finer k-mesh than the energies' moved an energy of adsorption by up to 0.03 eV (1.5%), a wider cell (where the site was the same) by 0.010 eV (0.6%), and more held layers by 0.06 eV (3.7%), where the percentages are of those energies' mean size.", "method": "Plane-wave PAW DFT in our DFT code. rev-vdW-DF2 made the structures and vibrations, from starts that learned potentials proposed, and r²SCAN+rVV10, optB88-vdW and RPBE are single points on those structures. optB88-vdW is close kin to rev-vdW-DF2, so their agreement shows little, and RPBE has no dispersion, so it binds large fragments too weakly. A star marks what is adsorbed. Each fragment is alone in its cell on a clean face, where a film that grows is crowded and rough. Energies are electronic, with no zero-point energy unless they say so. The slab is Mo84, with its lowest 42 atoms held, in a cell of 1.20 nm² by 25 Å, with a dipole correction. Its k-mesh is 2×2 shifted for structures and 3×3 shifted for energies, which are extrapolated from a Gaussian smearing of 0.2 eV. Each energy had a search for lower electronic states. rev-vdW-DF2's also tested for a magnet, and the other methods have spin only where it found one. Wavenumbers are with the slab held still, so by the reduced mass the stretch of a bond to one of its atoms is too low, by up to about half where that atom is much the lighter. Reactants and products are each at their lowest found, and apart, from runs that aren't among those timed here. Atoms count as bonded within 1.22 times the sum of their covalent radii plus 0.1 Å, and hollows of different stacking aren't told apart.", "search": "The learned potential PET-MAD began 18 scans and 40 guesses with the bonds half made, and refined the lowest, which it also tried at 24 other places. Another learned potential climbed from 32 copies of the lowest tops. DFT tried 3 of the lowest paths, and a lower one may exist. Moves between sites and conformers are taken to be faster than the step. One calculator jumped between all these structures, which is the likely cause of any warning on its trajectory's energy.", "known_errors": ["Against 15 barriers of small molecules on Ru, Rh, Ir and NiAl, derived from measurements (three are those of functionals that match molecular beams, one of them RPBE), the mean absolute error was 0.41 eV (46% of the mean size) in rev-vdW-DF2, 0.50 (55%) in r²SCAN+rVV10, 0.35 (39%) in optB88-vdW and 0.16 (18%) in RPBE. On average rev-vdW-DF2 put the 7 from the gas 0.56 eV (77%) too low, the 5 splittings on the surface 0.29 eV (31%) too low and the 3 recombinations 0.28 eV (22%) too high. In rev-vdW-DF2, 29 differences between them of over 0.2 eV (0.87 on average) were 58% off, and 86% had the right sign. So rev-vdW-DF2 missed our pass mark (0.2 eV and 25%, with differences under 50% off and 85% right in sign). RPBE met it. Trends between faces are barely tested. No measured case had a halogen, a precursor or a large ligand, or was on Mo or a silicide.", "In all 26 whole reactions that were checked against tabulated enthalpies (of metal halides, carbonyls and RuO₄), all four methods put the way from the gaseous precursor to the film too far uphill, by a mean 1.6 to 1.9 eV a molecule (47% to 57% of the mean size). Their spread doesn't show this error, and how it's shared among the steps is unknown.", "A random 162 steps were searched again on PET-MAD alone, about three times as hard and from another seed. In rev-vdW-DF2 its top was over 0.1 eV lower (about 14% of a typical barrier) in 24, and that much higher in 11. Only 10 of the lower ones were converged saddles that lead to the products, and those were at most 0.5 eV lower.", "As a test of the program alone, VASP made r²SCAN+rVV10 single points on the same structures for 1099 steps of smaller fragments without spin. Its barriers differed from our DFT code's by a mean 0.004 eV (0.6% of their mean size), and by at most 0.03."], "outcome": "The top is a saddle that was converged on DFT's forces, with a negative curvature along its mode. DFT relaxations from its two sides gave the structures before and after it. Those could stop at 0.05 eV/Å, so either may be a shelf and no true minimum.", "top_above_the_reactants_eV": {"rev-vdW-DF2": 0.9, "r²SCAN+rVV10": 1.03, "optB88-vdW": 0.86, "RPBE": 0.8, "range": "0.23 eV, 26% of their mean size (0.17 eV without RPBE)"}, "reaction_energy_eV": {"rev-vdW-DF2": 0.19, "r²SCAN+rVV10": 0.22, "optB88-vdW": 0.21, "RPBE": 0.47, "range": "0.28 eV, 103% of their mean size (0.03 eV without RPBE)", "signs": "agree"}, "rates": {"about": "By transition-state theory, at kT/h over the highest in free energy of the top and the two sides, with no tunnelling, diffusion or count of equivalent paths. Where two fragments meet, a constant is per site, and is to be multiplied by both coverages. The adsorbate's atoms vibrate harmonically on a rigid slab, with imaginary modes and those under 50 cm⁻¹ raised to that, which understates the entropy of what is loosely bound.", "°C": [200, 300, 400], "forward": {"rev-vdW-DF2_zero_point_change_to_the_top_eV": -0.01, "rev-vdW-DF2_prefactor_over_the_top_at_300_°C_per_s": "8.3e+12", "log10_rate_constant_per_s": {"rev-vdW-DF2": [3.4, 5.1, 6.3], "r²SCAN+rVV10": [2.1, 4.0, 5.4], "optB88-vdW": [3.9, 5.5, 6.6], "RPBE": [4.5, 6.0, 7.1], "range": [2.4, 2.0, 1.7], "range_without_RPBE": [1.8, 1.5, 1.2]}}, "backward": {"rev-vdW-DF2_zero_point_change_to_the_top_eV": -0.01, "rev-vdW-DF2_prefactor_over_the_top_at_300_°C_per_s": "9.2e+12", "log10_rate_constant_per_s": {"rev-vdW-DF2": [5.5, 6.8, 7.7], "r²SCAN+rVV10": [4.5, 6.0, 7.0], "optB88-vdW": [6.1, 7.3, 8.2], "RPBE": [9.5, 10.1, 10.6], "range": [5.0, 4.1, 3.6], "range_without_RPBE": [1.6, 1.3, 1.2]}}}, "in_rev-vdW-DF2": {"apart": {"MoO*": "Mo to 7 Mo; O to 1 Mo", "Mo*": "Mo to 7 Mo", "O*": "O to 4 Mo"}, "along_the_path": {"before": {"eV_against_the_top_on_the_structures_mesh": -0.88, "parting_Mo1–O2_Å": 1.94, "bonded": "Mo to 7 Mo; O to 1 Mo"}, "top": {"eV_against_the_top_on_the_structures_mesh": 0.0, "parting_Mo1–O2_Å": 3.62, "bonded": "Mo to 7 Mo; O to 1 Mo"}, "after": {"eV_against_the_top_on_the_structures_mesh": -0.7, "parting_Mo1–O2_Å": 4.21, "bonded": "Mo to 7 Mo; O to 2 Mo"}}, "at_the_top": {"bonds_to_the_slab_Å": {"Mo1–Mo(s)": [2.42, 2.66, 2.67, 2.69, 3.02, 3.02, 3.02], "O2–Mo(s)": [1.73]}, "bader_charge_e": -0.99, "bader_charges_e": {"Mo1": -0.12, "O2": -0.87}, "work_function_eV": {"clean": 4.27, "with_it": 4.55}, "d_band_centre_of_the_bonded_atoms_when_clean_eV": -0.17, "largest_move_of_a_slab_atom_Å": 0.32, "wavenumbers_cm-1": "109i 116 125 129 202 800", "structure_Å": "Mo1 0.00 0.00 0.85; O2 3.43 -0.63 1.82; Mo(s) 0.04 0.00 -1.57; Mo(s) 1.72 1.96 -0.69; Mo(s) -2.55 0.50 -0.70; Mo(s) 0.87 -2.45 -0.68; Mo(s) -1.67 -1.92 0.06; Mo(s) -0.84 2.41 0.06; Mo(s) 2.59 -0.49 0.31"}}, "run_times": ["a search for a fragment's poses with the learned potential PET-MAD (86 atoms): 125 s on 16 vCPUs (Intel Xeon).", "a search for a step's saddles with the learned potential PET-MAD (86 atoms): 503 s on 16 vCPUs (AMD EPYC).", "rev-vdW-DF2 search for a saddle and its ends in our DFT code, with the learned potential PET-MAD choosing the steps, 2 runs (86 atoms): 894 to 2,753 s each on 16 vCPUs (AMD EPYC, Intel Xeon).", "rev-vdW-DF2 relaxation of a slab in our DFT code (84 atoms): 71 s on 16 vCPUs (Intel Xeon).", "rev-vdW-DF2 single point on a slab in our DFT code, with a search for lower electronic states, 3 runs (84 to 86 atoms): 55 to 929 s each on 16 vCPUs (AMD EPYC, Intel Xeon).", "r²SCAN+rVV10 single point on a slab in our DFT code, with a search for lower electronic states, 2 runs (84 to 86 atoms): 183 to 282 s each on 16 vCPUs (AMD EPYC).", "optB88-vdW single point on a slab in our DFT code, with a search for lower electronic states, 2 runs (84 to 86 atoms): 81 to 85 s each on 16 vCPUs (AMD EPYC, Intel Xeon).", "RPBE single point on a slab in our DFT code, with a search for lower electronic states, 2 runs (84 to 86 atoms): 69 to 168 s each on 16 vCPUs (AMD EPYC, Intel Xeon).", "searches for saddles and their ends with a learned potential, and not DFT (86 atoms): 9 s on one shared H100.", "rev-vdW-DF2 force constants of an adsorbate by finite differences in our DFT code (86 atoms): 482 s on 16 vCPUs (Intel Xeon)."]}